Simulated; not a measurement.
{"formula": "Sc2RhIrGa4", "space_group": "Amm2", "property": "Bader charges", "method": {"name": "r²SCAN, with Bader's analysis of the density", "program": "our DFT code", "known_error": "In our tests on over 100 crystals, our DFT code's and VASP's mean charges of an element differed by 0.01 e in the median, and by about 0.3 e at most, in perchlorates, where our DFT code's match a calculation with all the electrons."}, "notes": ["Sites are numbered by element in the order of the structure's list, and are given only where an element's atoms differ by 0.05 e or more.", "A Bader charge is not an oxidation state: in a salt it's usually smaller, and in an alloy it also counts how the atoms share the space.", "Our own script averages the atoms' charges, and gives any maximum of the density on a bond between two like atoms of a non-metal or metalloid to those atoms.", "Electrons between the atoms, as in an electride, count as an atom's unless the density has a maximum there.", "The values leave out spin–orbit coupling."], "values": {"mean_charges_e": {"Sc": 1.62, "Rh": -1.37, "Ir": -1.75, "Ga": -0.03}, "charges_of_unlike_sites_e": {"Ga1": -0.06, "Ga2": 0.0}, "mean_basin_volumes_Å3": {"Sc": 11.3, "Rh": 21.4, "Ir": 24.2, "Ga": 16.2}}, "structure": {"cell": {"a": 6.56, "b": 4.206, "c": 9.63}, "sites": [["Sc", "2a", 0, 0, 0], ["Sc", "2b", 0.5, 0, 0.1633], ["Rh", "2a", 0, 0, 0.2827], ["Ir", "2b", 0.5, 0, 0.8775], ["Ga", "4c", 0.1976, 0, 0.7133], ["Ga", "4c", 0.2992, 0, 0.4477]], "relaxed_in": "r²SCAN", "starting_structure": "a calculated one from the Open Quantum Materials Database"}, "ground_state": {"method": "r²SCAN", "program": "our DFT code", "energy_above_hull_meV_per_atom": 34, "magnetic_order": "none"}, "run_times": {"this_property": ["Our DFT code, r²SCAN single point with Bader charges (8 atoms, 750 k-points): 63 s on 4 vCPUs (AMD EPYC)."]}}